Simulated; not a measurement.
{"material": "amorphous Sc₀.₈Zr₀.₂O₁.₃₇N₀.₁₅ on GaN", "family": "amorphous insulators on GaN and silicon carbide", "design": {"channel": "GaN", "host": "Sc", "guest": "Zr", "share": 0.2, "nitrogen": 0.1}, "what": "one cell of amorphous Sc₀.₈Zr₀.₂O₁.₃₇N₀.₁₅", "formula": "Sc32Zr8N6O55", "method": "Quenched from the melt with the learned potential PET-MAD, which also gave the vibrations, and relaxed with its cell in r²SCAN (our DFT code). The gap with vibrations is from one snapshot, so its difference from the gap at rest is noisy. A gap is at Γ. It passes over one filled level for every 20 anions, and up to as many empty ones that are spread over fewer than ten atoms. The optical permittivity is from r²SCAN in VASP.", "check_against_measurements": {"summary": "Barriers for holes were compared with 18 photoemission values from three groups, mostly of simple oxides on GaN. A change of insulator within one group's values was 0.63 eV off, against 1.03 eV for predicting no change, but among the metal oxides alone it was hardly better than predicting no change. Barriers for electrons failed the same check (1.6 eV off, no better than no change), and oxynitrides, the interface's own dipole and the other properties are unchecked.", "properties": {"barrier for holes": {"bar": "missed, with an error in a change of 0.63 eV, where 0.5 was allowed and predicting no change gives 1.03", "least_change_taken_as_resolved": "0.65 eV"}}, "failed": {"barrier for electrons": "an error in a change of 1.63 eV, against a bar of 0.50 and 1.60 for predicting no change"}}, "known_limit": "Against 12 measured cases on GaN and SiC, ten of this method's conduction edges were within about 0.8 eV, as often high as low. MgO's was about 3 eV too low, and that of an oxide of Al and Ti 1.5 eV too high. So a change in the barrier for electrons between insulators was no better than predicting none.", "caveats": ["By our own rule, a cell is partly crystallised if its cations' strongest Bragg peak is over half a perfect crystal's. Glassy ones have 0.15 to 0.4 of it, and some lie between.", "The hybrid's gaps of these glasses can miss those of real films by about 2 eV either way. Silica's is 9.9 eV against a measured 8.9 (Afanas'ev and Stesmans, 2000), and MgO's barriers on GaN are 2.3 eV for holes and 0.1 for electrons, against a measured 1.2 and 2.8 (Supardan and colleagues, 2019)."], "quench_ps": 13.8, "partly_crystallised": false, "gap_ev": {"r2scan": 3.737, "hse06": 4.715, "dielectric_dependent_pbe0": 5.281, "dielectric_dependent_pbe0_with_vibrations": 5.132}, "cations": {"Sc": {"anions_around": 5.688, "median_bond_angstrom": 2.112}, "Zr": {"anions_around": 6.0, "median_bond_angstrom": 2.12}}, "largest_force_left_ev_angstrom": 0.021, "structure_from_learned_potential": {"lattice_angstrom": [[10.95, 0.0, 0.0], [0.0, 10.95, 0.0], [0.0, 0.0, 10.95]], "sites_fractional": [["O", 0.1382, 0.2563, 0.1439], ["Sc", 0.4209, 0.6407, 0.0065], ["Sc", 0.8184, 0.6057, 0.3974], ["Sc", 0.2357, 0.4844, 0.4773], ["O", 0.058, 0.8764, 0.6838], ["O", 0.8523, 0.0417, 0.7819], ["O", 0.8227, 0.526, 0.9798], ["Sc", 0.5037, 0.2004, 0.1275], ["Sc", 0.5311, 0.3808, 0.896], ["Zr", 0.3398, 0.9506, 0.331], ["O", 0.6176, 0.4962, 0.775], ["O", 0.34, 0.5143, 0.6333], ["Sc", 0.5524, 0.716, 0.2582], ["Sc", 0.6887, 0.4363, 0.1481], ["O", 0.7602, 0.9205, 0.5803], ["O", 0.1966, 0.025, 0.2222], ["O", 0.8889, 0.6893, 0.5652], ["O", 0.1388, 0.2962, 0.875], ["Sc", 0.6853, 0.6177, 0.9007], ["N", 0.734, 0.0399, 0.3146], ["Sc", 0.2613, 0.219, 0.2804], ["Sc", 0.74, 0.1628, 0.9324], ["O", 0.051, 0.7677, 0.8945], ["O", 0.7141, 0.773, 0.3345], ["O", 0.6983, 0.558, 0.5455], ["Zr", 0.4486, 0.1205, 0.8422], ["O", 0.3694, 0.5661, 0.3688], ["Zr", 0.9351, 0.6141, 0.1224], ["O", 0.5594, 0.0697, 0.5267], ["Sc", 0.0202, 0.1516, 0.8218], ["N", 0.8495, 0.4874, 0.2305], ["O", 0.7807, 0.2156, 0.548], ["Sc", 0.0848, 0.0879, 0.0953], ["O", 0.4869, 0.8545, 0.3716], ["O", 0.9445, 0.7057, 0.296], ["O", 0.8718, 0.7819, 0.0676], ["O", 0.6007, 0.541, 0.2742], ["Sc", 0.9153, 0.068, 0.3441], ["O", 0.3993, 0.2543, 0.9695], ["O", 0.954, 0.9913, 0.184], ["N", 0.6158, 0.2217, 0.7867], ["Zr", 0.2406, 0.3917, 0.7458], ["Sc", 0.994, 0.394, 0.2985], ["O", 0.524, 0.7208, 0.8737], ["Zr", 0.8981, 0.871, 0.8996], ["O", 0.9944, 0.228, 0.376], ["Sc", 0.7282, 0.7379, 0.639], ["O", 0.0772, 0.0144, 0.9271], ["O", 0.5373, 0.7652, 0.6225], ["Sc", 0.9607, 0.2895, 0.5574], ["O", 0.372, 0.331, 0.1889], ["N", 0.2939, 0.7944, 0.65], ["Sc", 0.4825, 0.4159, 0.3475], ["O", 0.0889, 0.5274, 0.7949], ["O", 0.2947, 0.7196, 0.8819], ["O", 0.3234, 0.0027, 0.7776], ["O", 0.6097, 0.2971, 0.2575], ["O", 0.0512, 0.4896, 0.0361], ["O", 0.5597, 0.9769, 0.7649], ["Sc", 0.9398, 0.9785, 0.6093], ["O", 0.0248, 0.1404, 0.6406], ["O", 0.3586, 0.2488, 0.7115], ["O", 0.3568, 0.475, 0.8733], ["O", 0.526, 0.0514, 0.9993], ["O", 0.1114, 0.7133, 0.1318], ["Sc", 0.6868, 0.0821, 0.6731], ["Sc", 0.4152, 0.2085, 0.5429], ["Sc", 0.0514, 0.8424, 0.2587], ["Sc", 0.1494, 0.627, 0.9459], ["O", 0.7624, 0.9835, 0.9986], ["Sc", 0.1453, 0.8007, 0.5328], ["Zr", 0.25, 0.634, 0.2409], ["O", 0.4194, 0.1094, 0.2716], ["Sc", 0.606, 0.8864, 0.931], ["O", 0.13, 0.6265, 0.5259], ["Sc", 0.9563, 0.4189, 0.8919], ["O", 0.2124, 0.8016, 0.3481], ["O", 0.1241, 0.385, 0.598], ["Sc", 0.2524, 0.3647, 0.0389], ["Zr", 0.4078, 0.6657, 0.7173], ["O", 0.904, 0.2427, 0.9353], ["Sc", 0.6558, 0.1965, 0.4059], ["N", 0.5565, 0.3293, 0.5044], ["O", 0.1488, 0.4853, 0.3037], ["O", 0.3183, 0.0235, 0.493], ["O", 0.0061, 0.9353, 0.435], ["O", 0.9298, 0.4563, 0.4632], ["O", 0.3139, 0.3102, 0.4298], ["Sc", 0.7639, 0.895, 0.1695], ["O", 0.6199, 0.8, 0.1], ["O", 0.2787, 0.5435, 0.0795], ["O", 0.5675, 0.5225, 0.0204], ["Sc", 0.994, 0.5508, 0.622], ["Sc", 0.1977, 0.8675, 0.8063], ["Sc", 0.6532, 0.9192, 0.4289], ["N", 0.7636, 0.7734, 0.8219], ["O", 0.8792, 0.4025, 0.7037], ["Zr", 0.6861, 0.3983, 0.6279], ["O", 0.6458, 0.2891, 0.0273], ["O", 0.3904, 0.7338, 0.1643], ["Sc", 0.4259, 0.9239, 0.6259]]}, "structure_after_r2scan": {"lattice_angstrom": [[11.175, 0.099, -0.116], [0.099, 10.624, -0.29], [-0.116, -0.29, 11.117]], "sites_fractional": [["O", 0.1304, 0.2384, 0.1473], ["Sc", 0.4075, 0.6556, 0.0004], ["Sc", 0.7999, 0.5906, 0.3731], ["Sc", 0.231, 0.4799, 0.4757], ["O", 0.1028, 0.9073, 0.675], ["O", 0.8575, 0.0243, 0.7866], ["O", 0.8261, 0.5244, 0.9667], ["Sc", 0.4879, 0.1971, 0.1212], ["Sc", 0.5323, 0.3929, 0.8945], ["Zr", 0.3408, 0.9122, 0.3086], ["O", 0.62, 0.5138, 0.7779], ["O", 0.3509, 0.4827, 0.6174], ["Sc", 0.5625, 0.7169, 0.2374], ["Sc", 0.6765, 0.4247, 0.1517], ["O", 0.7517, 0.9244, 0.5743], ["O", 0.185, 0.0056, 0.2378], ["O", 0.9113, 0.7442, 0.6357], ["O", 0.1403, 0.2963, 0.8653], ["Sc", 0.6838, 0.6354, 0.9282], ["N", 0.736, 0.0477, 0.3167], ["Sc", 0.2646, 0.2023, 0.2807], ["Sc", 0.7452, 0.1704, 0.9243], ["O", 0.037, 0.7735, 0.8809], ["O", 0.7217, 0.7777, 0.3118], ["O", 0.7363, 0.576, 0.5537], ["Zr", 0.4457, 0.1288, 0.8355], ["O", 0.3594, 0.5627, 0.3677], ["Zr", 0.9291, 0.6003, 0.1187], ["O", 0.562, 0.0978, 0.5189], ["Sc", 0.0243, 0.139, 0.8147], ["N", 0.8426, 0.4652, 0.2189], ["O", 0.7783, 0.2354, 0.5504], ["Sc", 0.0797, 0.0632, 0.1078], ["O", 0.504, 0.8513, 0.3571], ["O", 0.9375, 0.6814, 0.2967], ["O", 0.8586, 0.7692, 0.0633], ["O", 0.6132, 0.5446, 0.2918], ["Sc", 0.9145, 0.0633, 0.3575], ["O", 0.3975, 0.275, 0.9631], ["O", 0.946, 0.9765, 0.1943], ["N", 0.6195, 0.2387, 0.7796], ["Zr", 0.2374, 0.4035, 0.7461], ["Sc", 0.9921, 0.3885, 0.3015], ["O", 0.508, 0.728, 0.8718], ["Zr", 0.8836, 0.8691, 0.9024], ["O", 0.9943, 0.2258, 0.3807], ["Sc", 0.7283, 0.7479, 0.6492], ["O", 0.0885, 0.0164, 0.9335], ["O", 0.5446, 0.7532, 0.6164], ["Sc", 0.9648, 0.2936, 0.5598], ["O", 0.3556, 0.3213, 0.1868], ["N", 0.3118, 0.7676, 0.6778], ["Sc", 0.4809, 0.4229, 0.3495], ["O", 0.0974, 0.5337, 0.7955], ["O", 0.2727, 0.7581, 0.9403], ["O", 0.3287, 0.0032, 0.7788], ["O", 0.5923, 0.293, 0.2554], ["O", 0.0525, 0.4812, 0.0322], ["O", 0.5644, 0.9886, 0.7556], ["Sc", 0.9407, 0.9363, 0.6134], ["O", 0.9956, 0.1346, 0.6366], ["O", 0.3576, 0.2525, 0.7191], ["O", 0.3751, 0.5107, 0.8491], ["O", 0.5064, 0.0516, 0.9914], ["O", 0.0979, 0.704, 0.1349], ["Sc", 0.688, 0.0929, 0.6636], ["Sc", 0.4401, 0.2591, 0.5629], ["Sc", 0.0424, 0.8264, 0.2773], ["Sc", 0.1388, 0.6433, 0.9544], ["O", 0.7553, 0.9963, 0.0026], ["Sc", 0.187, 0.8113, 0.5402], ["Zr", 0.2455, 0.6167, 0.2346], ["O", 0.4051, 0.0834, 0.2477], ["Sc", 0.595, 0.8937, 0.9217], ["O", 0.1332, 0.6312, 0.5341], ["Sc", 0.9612, 0.4198, 0.8791], ["O", 0.2054, 0.7781, 0.3449], ["O", 0.1296, 0.3803, 0.5956], ["Sc", 0.2285, 0.3519, 0.0441], ["Zr", 0.4372, 0.6363, 0.7076], ["O", 0.9045, 0.2457, 0.914], ["Sc", 0.6602, 0.2093, 0.4068], ["N", 0.5717, 0.3673, 0.5047], ["O", 0.1492, 0.4718, 0.2994], ["O", 0.3172, 0.9449, 0.4881], ["O", 0.9969, 0.9215, 0.4386], ["O", 0.9339, 0.4691, 0.4585], ["O", 0.332, 0.3013, 0.4267], ["Sc", 0.7619, 0.9028, 0.1644], ["O", 0.6174, 0.7968, 0.0823], ["O", 0.2784, 0.5366, 0.0662], ["O", 0.5664, 0.5337, 0.0344], ["Sc", 0.9954, 0.5756, 0.6247], ["Sc", 0.2029, 0.8759, 0.8205], ["Sc", 0.6554, 0.9241, 0.42], ["N", 0.7408, 0.7811, 0.833], ["O", 0.8907, 0.4198, 0.6988], ["Zr", 0.7031, 0.4144, 0.6355], ["O", 0.639, 0.285, 0.025], ["O", 0.3823, 0.7405, 0.1793], ["Sc", 0.4264, 0.9056, 0.6344]]}, "run_times": ["r²SCAN and HSE06 on the channel's crystal in our DFT code (4 atoms): 11 s on 16 vCPUs (Intel Xeon).", "melt, quench and vibrations of the glass with PET-MAD, 6 runs (101 atoms): 845 to 1,764 s each on 4 vCPUs (AMD EPYC, Intel Xeon).", "r²SCAN relaxation of the glass in our DFT code, 6 runs (101 atoms): 99 to 674 s each on 16 vCPUs (AMD EPYC, Intel Xeon).", "levels of the glass in our DFT code, once with HSE06 and twice with dielectric-dependent PBE0, 6 runs (101 atoms): 219 to 542 s each on 16 vCPUs (AMD EPYC, Intel Xeon).", "melt and quench of the insulator on the channel with PET-MAD, 10 runs (290 atoms): 851 to 1,821 s each on 16 vCPUs (AMD EPYC, Intel Xeon).", "r²SCAN relaxation of the stack in our DFT code, 10 runs (380 atoms): 375 to 985 s each on 16 vCPUs (AMD EPYC, Intel Xeon)."]}